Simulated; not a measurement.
{"formula": "CuScSnSeS2", "space_group": "Cmcm", "property": "surface energy and band edges", "of": {"face": "(1 3 0)", "termination": "Cu, with Sn at 0.26 Å beneath it as cut"}, "method": {"name": "r²SCAN on a slab", "program": "dft"}, "notes": ["The slab is bare and stoichiometric. A learned potential (PET-OMat) chose its cut and starting positions, from which r²SCAN relaxed it, with its middle held.", "The values leave out spin–orbit coupling.", "The remaining notes are on the crystal's structure and ground state.", "r²SCAN puts Cu's and Ag's filled d levels too high, so such a compound's gap is typically 0.6 to 1.1 eV too narrow, and can close."], "caution": "Some of these results are doubtful; see the notes after them.", "values": {"surface_energy_J_per_m2": null, "ionisation_energy_eV": null, "electron_affinity_eV": null}, "structure": {"cell": {"a": 3.803, "b": 12.922, "c": 10.065}, "sites": [["Cu", "4c", 0, 0.4658, 0.25], ["Sc", "4a", 0, 0, 0], ["Sn", "4c", 0, 0.7689, 0.25], ["Se", "4c", 0, 0.086, 0.25], ["S", "8f", 0, 0.3691, 0.0615]], "relaxed_in": "r²SCAN", "starting_structure": "a calculated one from the Open Quantum Materials Database", "slab": {"atoms": 72, "thickness_A": 17.1, "surface_cell": {"a": 8.62, "b": 10.06, "gamma": 90.0}}}, "ground_state": {"method": "r²SCAN", "program": "dft", "energy_above_hull_meV_per_atom": 102, "magnetic_order": "none"}, "notes_on_the_results": {"notes": ["More than 3.5 Å below the face, neighbouring atoms move 0.5 Å against each other as the slab relaxes, so it may no longer be a piece of this crystal. So its figures are unreliable, and none is given as a value.", "The cut breaks 4.6 Sc–S (2.62 Å), 4.6 Sn–S (2.98 Å), 2.3 Cu–Se (2.46 Å) and 2.3 Sn–Se (3.03 Å) bonds per nm², besides 4.6 Cu–Sc (3.18 Å) and 2.3 Cu–Sn (3.18 Å) contacts, for the two new faces together."], "on_the_method": {"known_error": "None applies, since it gives no value."}}, "run_times": {"this_property": ["The learned potential PET-OMat, first guess at the structure, which DFT may not use (12 atoms): 11 s on 4 vCPUs (AMD EPYC).", "The learned potential PET-OMat, screening and relaxations of candidate slabs, 3 runs (at most 128 atoms): from 99 s (1 face) to 8.0 min (14 faces) on 16 vCPUs (AMD EPYC), summing to 12 min.", "r²SCAN relaxation in a fixed cell, 8 runs (cell with vacuum): from 16 s (36 atoms, 18 k-points, 6 steps) to 2.8 min (72 atoms, 6 k-points, 7 steps) on 16 vCPUs, summing to 12 min.", "r²SCAN single point, 5 runs: from 10 s (12 atoms, 162 k-points) to 26 s (24 atoms, 24 k-points, cell with vacuum) on 4 vCPUs (AMD EPYC), summing to 74 s.", "r²SCAN single point, 8 runs (cell with vacuum): from 10 s (36 atoms, 24 k-points) to 64 s (72 atoms, 12 k-points) on 16 vCPUs, summing to 5.1 min.", "r²SCAN single point with band energies, 4 runs (cell with vacuum): from 23 s (36 atoms, 24 k-points, bands at 21 k-points) to 1.9 min (72 atoms, 12 k-points, bands at 14 k-points) on 16 vCPUs, summing to 5.7 min.", "r²SCAN single point with band energies (12 atoms, 96 k-points, bands at 1 k-point): 8 s on 4 vCPUs (AMD EPYC).", "HSE06 single point with band energies (12 atoms, 96 k-points, bands at 3 k-points): 26 s on 16 vCPUs (AMD EPYC).", "HSE06 single point, 3 runs: from 29 s (12 atoms, 96 k-points) to 2.6 min (72 atoms, 4 k-points, cell with vacuum) on 16 vCPUs, summing to 4.3 min.", "Together these used 11 vCPU-hours.", "These runs were for 4 cuts of its faces together."]}}